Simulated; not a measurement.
{"formula": "TiCoP", "space_group": "Pnma", "property": "electron–phonon coupling and superconductivity", "method": {"name": "An attempt at harmonic phonons and their coupling to the electrons by linear response in r²SCAN, without spin–orbit coupling, and then at the isotropic Eliashberg equations, with an assumed μ* of 0.13, the conventional value (arXiv:cond-mat/9604124), which we take at the phonons' root mean square energy", "program": "dft"}, "notes": ["The DFT code relaxed the crystal again in r²SCAN, where its volume is the same. Linear response gave its harmonic phonons and their coupling to the electrons, on a mesh that stands for a supercell 11 Å wide. The electrons' smearing of 0.4 eV, with which the phonons were calculated, can hide a weak charge-density wave. For the sums over the Fermi surface, the phonons and their coupling were interpolated onto a much denser mesh."], "caution": "Some of these results are doubtful; see the notes after them.", "values": {"electron_phonon_coupling_lambda": null, "superconducting_temperature_K": null}, "structure": {"cell": {"a": 6, "b": 3.533, "c": 6.788}, "sites": [["Ti", "4c", 0.0234, 0.25, 0.179], ["Co", "4c", 0.1388, 0.25, 0.5626], ["P", "4c", 0.2678, 0.25, 0.8794]], "relaxed_in": "r²SCAN", "starting_structure": "a calculated one from the Materials Project"}, "ground_state": {"method": "r²SCAN", "program": "dft", "energy_above_hull_meV_per_atom": 0, "magnetic_order": "none"}, "notes_on_the_results": {"notes": ["No value is given. It is a semimetal or a poor metal, with a plasma energy of 1.0 eV in r²SCAN, whose few carriers depend too much on the functional and the mesh.", "The run's numbers follow all the same. They may be far off.", "Coupling: λ = 0.06, with 0.13 states per eV per atom at r²SCAN's Fermi level. The density of states is averaged over much less than 0.1 eV, and a mean over that range differs from it. The phonons that couple have a logarithmic mean of 31.1 meV and a root mean square of 34.2 meV, so λ⟨ω²⟩ = 72 meV². That product goes inversely as the mass of the atoms that move, so it weighs light atoms most, and compares the strength of scattering only between crystals of like masses. The highest phonon is 55.7 meV.", "Phonons under 30.7 meV give half of λ. By wavevector, the 10% of the zone that couples most strongly gives half. The three lowest of the 36 branches give 5%. By the atoms that move, Ti gives 0.02, Co gives 0.03 and P gives 0.01.", "Transition: the isotropic Eliashberg equations give none down to 0.1 K with an assumed repulsion of μ* = 0.13, or even 0.10.", "The coupling makes the electrons 1 + λ = 1.06 times as heavy, and with that their heat capacity over the temperature is γ = 0.96 mJ/(mol K²) per formula unit. The bands alone give a plasma energy of E = 1.0 eV and a Fermi speed of v = 0.18 × 10⁶ m/s, in the mean over directions. With no isotropic transition, no gap, penetration depth or coherence length is given.", "With an eighth of the points on the mesh for the Fermi surface, λ comes out within 1%. The density of states on the mesh for the Fermi surface is 19% below the converged one, so λ is probably about as much too low. The figure that is given for the states at the Fermi level is the converged one, and not the mesh's. The phonons' own mesh wasn't refined. At q = (0, 0, 0.5), q = (0, 0.5, 0.5), q = (0.5, 0, 0) and q = (0.5, 0.5, 0) in the reciprocal axes of the cell that is given, where a distortion would double the primitive cell, the phonons are merely interpolated, so an instability there could be missed."], "on_the_method": {"known_error": "In our tests on 39 superconductors it gave 0.3 to 5.5 times the measured transition temperature, and typically 1.3 times, on 20 its λ was typically 1.5 times the value inferred from experiment, and a few metals that hardly superconduct, or don't, got transitions of up to 12 K. Those runs had passed the checks that this one failed."}}, "run_times": {"this_property": ["r²SCAN single point, 2 runs (12 atoms): 7 s (60 k-points) and 20 s (600 k-points) on 4 vCPUs (AMD EPYC).", "r²SCAN relaxation (12 atoms, 270 k-points, 3 steps): 4 s on 16 vCPUs (AMD EPYC).", "r²SCAN DFPT electron–phonon coupling with its ground state, Boltzmann resistivity and Eliashberg equations (12 atoms, 216 k-points, 8-point q-mesh, 4,096-point fine k- and q-mesh): 50 min on 60 vCPUs (AMD EPYC).", "Together these used 50 vCPU-hours."]}}